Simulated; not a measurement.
{"formula": "Ba3Mn2O5F2", "space_group": "I4/mmm", "property": "relaxed structure and formation energy", "method": {"name": "r²SCAN+U (U = 1.7 eV on Mn)", "program": "dft", "known_error": "On oxides and halides with a U in our tests, it missed measured formation enthalpies by 0.03 eV per atom and volumes by 1% on average. Its competing phases and elements may have used any of our builds. Put on one zero, their energies agreed within 0.13 meV per atom in nine of ten, but about one magnetic run in fifty ended in another state."}, "notes": ["A learned potential took the relaxation's first steps, and DFT finished it. No distortion of lower symmetry was looked for, except any that an order of spins or orbitals brings, so the crystal may be unstable against one.", "The hull is built from a list of measured and predicted phases of these elements, in the same method. Most of those were relaxed by a learned potential and then loosely by DFT, which in a few left the potential's cell as it was.", "The energies of the metals with a U, and of O₂, F₂ and Cl₂, each have a shift that is fitted to measured formation enthalpies.", "In our tests on fluorides of Cr and Co, the method favoured the metal's higher valence by about 0.2 eV per metal atom, which bears on the energy above the hull.", "A label such as Ba1 counts that element's sites, in the structure's order.", "The formation energy is relative to bcc Ba, Mn's fitted energy, O₂'s fitted energy and F₂'s fitted energy.", "Our list of phases has no other structure of this formula, so none was compared.", "r²SCAN+U can choose the wrong magnetic order, or give one to a crystal that really has none."], "caution": "Some of these results are doubtful; see the notes after them.", "structure": {"cell": {"a": 3.893, "c": 23.502}, "sites": [["Ba", "2a", 0, 0, 0], ["Ba", "4e", 0, 0, 0.1751], ["Mn", "4e", 0, 0, 0.4145], ["O", "2b", 0, 0, 0.5], ["O", "8g", 0, 0.5, 0.0976], ["F", "4e", 0, 0, 0.2929]], "relaxed_in": "r²SCAN+U (U = 1.7 eV on Mn)", "before_relaxation": {"source": "a guess, made by putting other elements into another crystal's structure, and relaxing or resizing it with learned potentials", "space_group": "I4/mmm", "cell": {"a": 3.92, "c": 23.021}, "sites": [["Ba", "2a", 0, 0, 0], ["Ba", "4e", 0, 0, 0.1743], ["Mn", "4e", 0, 0, 0.415], ["O", "2b", 0, 0, 0.5], ["O", "8g", 0, 0.5, 0.096], ["F", "4e", 0, 0, 0.2943]]}}, "values": {"formation_energy_eV_per_atom": -2.945, "energy_above_hull_meV_per_atom": 24, "band_gap_eV": 0.0, "states_at_fermi_level_per_eV_per_atom": 0.04, "unenhanced_sommerfeld_coefficient_mJ_per_K2_per_mol_of_atoms": 0.1, "density_g_per_cm3": 5.97, "volume_Å3_per_atom": 14.84, "magnetic_order": "antiferromagnetic", "kind_of_order_is_decided_in_this_method": false, "net_moment_μB_per_formula_unit": 0.0, "dimensions_of_bonding": 3, "is_polar": false, "nearest_neighbours_Å": {"Mn–O": 1.97, "Ba–O": 2.67, "Ba–F": 2.77}, "neighbours": {"Ba1": "12 O (4 at 2.75 and 8 at 3.01 Å) [BaO₁₂ cuboctahedron]", "Ba2": "4 O at 2.67 Å and 5 F (1 at 2.77 and 4 at 2.85 Å)", "Mn": "5 O (4 at 1.97 and 1 at 2.01 Å) and 1 F at 2.86 Å [MnO₅ square pyramid]", "O1": "2 Mn at 2.01 Å (180° apart) and 4 Ba at 2.75 Å", "O2": "2 Mn at 1.97 Å (163° apart) and 4 Ba (2 at 2.67 and 2 at 3.01 Å)", "F": "5 Ba (1 at 2.77 and 4 at 2.85 Å) and 1 Mn at 2.86 Å"}, "shortest_distances_of_other_pairs_Å": {"Ba–Mn": 3.41, "Ba–Ba": 3.89, "Mn–Mn": 3.89}, "lowest_mixture_of_other_formulas": [{"formula": "Ba2Mn2O5", "space_group": "Ama2", "share_of_atoms": 0.75, "formation_energy_eV_per_atom": -2.559, "structure_is_from": "our own calculations"}, {"formula": "BaF2", "space_group": "Fm-3m", "share_of_atoms": 0.25, "formation_energy_eV_per_atom": -4.197, "structure_is_from": "the Materials Project"}], "energy_above_that_mixture_meV_per_atom": 24}, "notes_on_the_results": {"notes": ["The states at the Fermi level are averaged over about 0.1 eV. Its bands overlap so little that this average may be what gives it most of them, so they and the Sommerfeld coefficient are only rough.", "Through its 12 O, Ba1 shares faces with 6 Ba and 8 Mn, and corners with 12 Ba. Through its 4 O and 5 F, Ba2 shares faces with 5 Ba and 4 Mn, edges with 4 Ba, and corners with 8 Ba and 1 Mn. Through its 5 O and 1 F, Mn shares faces with 8 Ba, and corners with 1 Ba and 5 Mn (Mn–O–Mn 163 to 180°).", "The relaxed crystal is itself among the listed phases, one built by analogy with a form of Ba₃Sc₂O₅F₂.", "The magnetic order is undecided, since the lowest states are too close to rank with confidence.", "Against the structure on which the magnetic orders were first compared, the lowest one's relaxation strains the crystal by up to 1.7%.", "The Mn ions lie on a symmetry axis and, by a rough count from the net moment, may have their d level partly filled, and no run started from a Jahn–Teller distortion that alternates from ion to ion. So r²SCAN+U could have missed a gap that needs such a distortion, or an order of the orbitals or charges.", "Occupations of the d shells' natural orbitals, out of 1 for each spin, with U = 1.7 eV on Mn: Mn, majority 1.00, 0.99 × 2, 0.97, 0.48 and minority 0.22, 0.16, 0.10, 0.09 × 2.", "The electrons with a U may settle in several states, and this is the lowest that a search found in this cell.", "Any gap is under 0.05 eV, as the valence and conduction bands touch or nearly do. They are at most 0.02 eV apart.", "The crystal comes out as a metal with its U, which suits insulators: a U favours moments, and an order of charges or orbitals that would open a gap can be missed."]}, "run_times": {"relaxation_and_ground_state": ["The learned potential PET-OMat, first guess at the structure, which DFT may not use (12 atoms): 6 s on 4 vCPUs (AMD EPYC).", "r²SCAN+U single point, 9 runs (spin-polarised): from 8 s (12 atoms, 25 k-points, light settings) to 45 s (24 atoms, 64 k-points, light settings) on 4 vCPUs (Intel Xeon), summing to 3.7 min.", "r²SCAN+U single point, 11 runs (spin-polarised): from 14 s (24 atoms, 64 k-points, light settings) to 91 s (24 atoms, 400 k-points) on 16 vCPUs (Intel Xeon), summing to 7.1 min.", "r²SCAN+U search for the lowest filling of the orbitals, 2 runs (12 atoms, 25 k-points, spin-polarised, light settings): 19 to 52 s each on 4 vCPUs (Intel Xeon).", "r²SCAN+U relaxation, 4 runs (spin-polarised, 6 steps): from 18 s (12 atoms, 200 k-points) to 26 s (24 atoms, 60 k-points) on 16 vCPUs (Intel Xeon), summing to 93 s.", "r²SCAN+U single point with band energies, 3 runs (12 atoms, 800 k-points, spin-polarised): from 28 s (bands at 10 k-points) to 94 s (bands at 461 k-points) on 16 vCPUs (Intel Xeon), summing to 2.7 min.", "Together these used 3.4 vCPU-hours."]}}